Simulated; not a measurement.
{"formula": "Ba2Cu(PO4)2", "space_group": "C2/m", "property": "refractive index and optical absorption", "method": {"name": "r²SCAN by independent particles, moved to HSE06's gap, without excitons, local fields, phonons or spin–orbit coupling", "program": "dft", "known_error": "We have no test on magnets, and in our tests on 54 other crystals with direct gaps over 1.2 eV, it missed the refractive index measured below the gap by 3% on average."}, "notes": ["The onsets share the error of HSE06's gap. In our tests on nine magnetic oxides of copper, HSE06's gap was always wider than the measured one, by 1.4 eV on average.", "The remaining notes are on the crystal's structure and ground state.", "r²SCAN can choose the wrong magnetic order, or give one to a crystal that really has none."], "caution": "Some of these results are doubtful; see the notes after them.", "values": {"refractive_index_at_long_wavelengths": 1.63, "electronic_permittivity": 2.67, "refractive_index_at_589_nm": 1.65, "refractive_index_at_589_nm_by_polarisation": {"at 11° from c": 1.61, "at 27° from a": 1.66, "along b": 1.69}, "birefringence_at_long_wavelengths": 0.068, "birefringence_at_589_nm": 0.085, "abbe_number": 44, "onset_of_direct_absorption_at_1_per_μm_eV": 4.21, "onset_above_band_gap_eV": 0.05, "onset_of_direct_absorption_at_10_per_μm_eV": 4.21, "direct_absorption_at_589_nm_per_μm": 0, "efficiency_of_an_ideal_solar_cell_0.5_μm_thick_by_direct_absorption_percent": 0.0}, "structure": {"cell": {"a": 12.2, "b": 5.142, "c": 6.896, "beta": 105.62}, "sites": [["Ba", "4i", 0.3262, 0, 0.2855], ["Cu", "2a", 0, 0, 0], ["P", "4i", 0.3673, 0, 0.7987], ["O", "4i", 0.2456, 0, 0.6581], ["O", "4i", 0.4539, 0, 0.6769], ["O", "8j", 0.1215, 0.2561, 0.0622]], "relaxed_in": "r²SCAN", "starting_structure": "a calculated one from the Open Quantum Materials Database"}, "ground_state": {"method": "r²SCAN", "program": "dft", "energy_above_hull_meV_per_atom": 0, "magnetic_order": "antiferromagnetic"}, "notes_on_the_results": {"notes": ["Every transition is moved up by 2.28 eV, which makes the least direct gap 4.21 eV, as in HSE06. The band gap in HSE06 is 4.16 eV, and without phonons nothing is absorbed between the two.", "The transition across r²SCAN's least direct gap is weak: its Kane energy 2|p|²/m is 0.19 eV, as a mean over polarisations. No transition at that point up to 3.0 eV higher has a mean Kane energy of 1 eV. But absorption is strong just above that gap, so the transition across the least direct gap doesn't describe the edge.", "Some polarisation reaches 1 per μm at 4.21 eV, but from 4.36 to 4.72 eV none does, and only at 8.12 eV do they all. The first polarisation lies at 4° from b and the last at 27° from c, 90° apart. In between, the strongest absorption falls back to 0.00 per μm, at 4.48 eV.", "Up to 11 eV, the mean ε₂, smoothed by 0.1 eV, has peaks of 1.3 at 5.2 eV, 0.68 at 6.4 eV, 0.53 at 7.1 eV and 0.35 at 7.5 eV.", "The shift exceeds the gap that it corrects, so the strength of the absorption near the edge is uncertain. Where that absorption is strong, the index is uncertain too, even at long wavelengths. In a magnet one shift for all transitions is crude, and those within an ion's own shell, which colour many such crystals, are missing.", "A weaker band lies below the main absorption, and the onset at 1 per μm may be either's.", "The remaining notes are on the crystal's structure and ground state.", "The crystal's relaxation began in space group P-1 with 13 atoms in the primitive cell, and ended within 0.03 Å of the higher symmetry of space group C2/m.", "Without a U, the gap in r²SCAN of a compound with moments on an open d shell can be several times too narrow."]}, "run_times": {"this_property": ["HSE06 single point with band energies (26 atoms, 18 k-points, bands at 8 k-points, spin-polarised): 84 s on 16 vCPUs (AMD EPYC).", "r²SCAN single point with independent-particle optics, 2 runs (26 atoms, 108 k-points, spin-polarised): 47 s (1 k-point for the optics, 59 empty bands) and 30 min (106 empty bands, k·p interpolation between the k-points) on 16 vCPUs (AMD EPYC).", "Together these used 8.6 vCPU-hours."]}}